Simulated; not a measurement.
{"property": "how strain changes a hop's barrier", "host": "SiGe ordered as zinc blende", "formula": "SiGe", "defect": "an interstitial Ta", "symbol": "Ta_i", "method": "Plane-wave PAW DFT, in a supercell of 256 sites with one k-point away from Γ, Gaussian smearing of 0.01 eV and no symmetry, at 0 K and without vibrations, dispersion or spin–orbit coupling. The starts are the lowest form and the highest saddle of the lowest path for long-range travel that a search with elastic bands had found in r²SCAN, without strain and with an older build. r²SCAN relaxed the atoms to 0.005 eV/Å without strain, and to 0.01 at each strain of the series. The saddle, to twice those forces, came from a minimum-mode search that tested its curvature and order once but not its ends, and was mostly followed by relaxations across that mode and our own Newton steps along it. HSE06 and PBEsol each moved the atoms again, without strain. Each method has its own lattice and elastic constants, and its cutoff's middle is 450 eV in r²SCAN, 390 eV in HSE06 and 390 eV in PBEsol. Each relaxed cell was searched for lower electronic states, with an open shell's net spin held. A strained one starts from the unstrained structure and magnetic order, so another form may come lower under strain. Dipoles come from the stress less the perfect supercell's, averaged over the defect's own symmetry. Charged formation energies have Kumagai and Oba's correction, with r²SCAN's static permittivity and its slope in the strain. Their dipoles take the band edge's own slope, in place of the program's estimated offset. A barrier is a plain difference of energies.", "known_error": "This kind missed its check against measurements. The main methods missed five measured migration volumes, all small, by 93% of their mean size on average. Only one was in a host with a gap, germanium, where r²SCAN has the right sign but over twice the size. No saddle's anisotropy was checked. A migration volume can depend on the supercell's size, mostly in oxides and Ge. In r²SCAN a larger supercell changed 13 of 77 migration volumes by over 10% and 0.5 Å³, with a median of 19% among those. Ten of them were among the 32 in oxides, and two among the five in Ge.", "definitions": "Strain and stress are positive in tension. The conventional cell's a lies along x and its b in the plane of x and y, and tensors are listed as xx, yy, zz, yz, xz and xy. The elastic dipole is minus the formation energy's slope in the strain, with the atoms' chemical potentials fixed. The relaxation volume is that energy's slope in the pressure, where 1 Å³ is 6.24 meV/GPa. It's the crystal's change of volume at a fixed number of sites. An atom's listed neighbours are only its nearest, and may leave out bonds that are over about a tenth longer. A charged defect's values depend on where its electrons go, and have the Fermi level tied to the valence band's top unless they name the conduction band. Where a strain splits either edge, dipoles and slopes take its mean. The barrier is the saddle's energy over the lowest form's, which needn't lie beside it, and leaves out the defect's formation. The migration dipole is the saddle's less the mean over the lowest form's orientations, and a positive migration volume means that pressure raises the barrier. Under biaxial strain the crystal is a film on the named plane with a free face, and under uniaxial stress a bar along the named direction with free sides, both by linear elasticity. Slopes are for the printed orientation under each equivalent plane or direction. The series takes at each sign the one that lowers the energy most, as if the defect could turn, and does so for the form and the saddle separately, so it gives the easiest copy of this hop, which needn't be enough for long-range travel. The barrier's slopes hold only while a strain splits the lowest form's orientations by less than kT.", "notes": ["This charge needn't be the stable one at a given Fermi level."], "host_crystal": {"space_group": "F-43m", "a_b_c_Å": {"r²SCAN": [5.547, 5.547, 5.547], "HSE06": [5.551, 5.551, 5.551], "PBEsol": [5.54, 5.54, 5.54]}, "volume_per_atom_Å3": {"r²SCAN": 21.33, "HSE06": 21.38, "PBEsol": 21.25}, "bulk_modulus_GPa": {"r²SCAN": 84, "HSE06": 85, "PBEsol": 81}, "elastic_constants_in_r²SCAN_GPa": {"C11": 149, "C12": 52, "C44": 77}, "band_gap_eV": {"r²SCAN": 0.77, "HSE06": 1.1, "PBEsol": 0.46}, "gap_under_pressure_meV_per_GPa": {"r²SCAN": -17.5, "HSE06": -17.6, "PBEsol": -19.4}}, "lowest_form": {"charge": 1, "net_spin_μB": 2, "structure_in_r²SCAN": {"point_group_within_0.04_Å": "3m", "in_words": "One Ta lies between the sites, with 4 Si at 2.46 to 2.51 Å and 6 Ge at 2.82 to 2.88 Å. The largest moments, in μB, are 0.74 on Ta, 0.11 on Ge, 0.11 on Ge and 0.11 on Ge.", "nearest_atoms_Å": ["Ta 0.00 0.00 0.00", "Si -1.42 -1.42 1.42", "Si 1.43 -1.49 -1.43", "Si -1.49 1.43 -1.43", "Si 1.43 1.43 1.49", "Ge 2.82 0.01 0.00", "Ge 0.01 2.82 0.00", "Ge 0.01 0.00 -2.82", "Ge 0.02 -2.88 -0.02", "Ge -2.88 0.02 -0.02", "Ge 0.02 0.02 2.88"]}, "Bader_charges_and_volumes_in_r²SCAN": "Ta +0.83 e and 16.9 Å³; the perfect host's Ge -0.35 e and 23.4 Å³; the perfect host's Si +0.35 e and 19.2 Å³", "elastic_dipole_eV": {"r²SCAN": [6.3, 6.3, 6.3, 0.0, 0.0, 0.0], "HSE06": [6.0, 6.0, 6.0, 0.1, 0.1, -0.1], "PBEsol": [5.2, 5.2, 5.2, -0.2, -0.2, 0.2]}, "relaxation_volume_Å3": {"r²SCAN": 11.9, "HSE06": 11.4, "PBEsol": 10.4}, "relaxation_volume_with_the_Fermi_level_at_the_conduction_band_Å3": {"r²SCAN": 9.1, "HSE06": 8.6, "PBEsol": 7.3}}, "saddle": {"charge": 1, "net_spin_μB": 2, "structure_in_r²SCAN": {"point_group_within_0.04_Å": "m", "in_words": "One Ta lies between the sites, with 3 Si at 2.49 to 2.57 Å and 3 Ge at 2.54 to 2.62 Å. The host's other largest moves are Ge by 0.31 Å. The largest moments, in μB, are 1.24 on Ta.", "nearest_atoms_Å": ["Ta 0.00 0.00 0.00", "Si -0.87 -0.62 2.25", "Si -0.87 2.25 -0.62", "Ge 0.81 -2.33 0.59", "Ge 0.81 0.59 -2.33", "Si 2.31 -0.80 -0.80", "Ge -2.39 0.76 0.76"]}, "Bader_charges_and_volumes_in_r²SCAN": "Ta +0.80 e and 18.4 Å³", "elastic_dipole_eV": {"r²SCAN": [13.7, 14.0, 14.0, 3.5, -3.0, -3.0], "HSE06": [13.6, 13.9, 13.9, 3.5, -3.0, -3.0], "PBEsol": [11.9, 13.3, 13.3, 2.9, -1.7, -1.7]}, "relaxation_volume_Å3": {"r²SCAN": 26.5, "HSE06": 26.0, "PBEsol": 25.4}, "relaxation_volume_with_the_Fermi_level_at_the_conduction_band_Å3": {"r²SCAN": 23.6, "HSE06": 23.2, "PBEsol": 22.3}}, "hop": {"largest_moves_between_its_ends": "Ta by (1.4, 1.4, 1.4) Å", "barrier_eV": {"r²SCAN": 2.01, "HSE06": 2.01, "PBEsol": 2.1}, "migration_dipole_eV": {"r²SCAN": [7.5, 7.7, 7.7, 3.5, -3.0, -3.0], "HSE06": [7.5, 7.9, 7.9, 3.5, -3.0, -3.0], "PBEsol": [6.7, 8.0, 8.0, 2.9, -1.7, -1.7]}, "migration_volume_Å3": {"r²SCAN": 14.5, "HSE06": 14.6, "PBEsol": 15.0}, "slopes_of_the_barrier": {"meV_per_%_of_biaxial_strain": {"(0 0 1), (0 1 0)": {"r²SCAN": -98, "HSE06": -98, "PBEsol": -86}, "(1 0 0)": {"r²SCAN": -103, "HSE06": -104, "PBEsol": -110}}, "meV_per_%_of_strain_under_uniaxial_stress": {"[1 1 0], [1 0 1]": {"r²SCAN": -16, "HSE06": -17, "PBEsol": -24}, "[1 -1 0], [1 0 -1]": {"r²SCAN": -79, "HSE06": -78, "PBEsol": -59}, "[0 1 1]": {"r²SCAN": -85, "HSE06": -87, "PBEsol": -83}, "[0 1 -1]": {"r²SCAN": -14, "HSE06": -13, "PBEsol": -22}}}, "classical_rates_with_an_assumed_prefactor_of_1e13_per_s": {"at_400_°C": {"log10_of_hops_per_s": {"r²SCAN": -2.0, "HSE06": -2.0, "PBEsol": -2.7}, "factor_at_1_GPa_of_pressure": {"r²SCAN": 0.21, "HSE06": 0.21, "PBEsol": 0.2}, "range_of_the_methods_in_decades": 0.7}, "at_1000_°C": {"log10_of_hops_per_s": {"r²SCAN": 5.1, "HSE06": 5.0, "PBEsol": 4.7}, "factor_at_1_GPa_of_pressure": {"r²SCAN": 0.44, "HSE06": 0.44, "PBEsol": 0.43}, "range_of_the_methods_in_decades": 0.4}}}, "agreement_of_the_methods": "Each of the defect's volumes and slopes has 3 methods. Of the 11 that aren't close to zero, they agree on every sign, and their range is a median 12% of the largest size.", "series_in_r²SCAN": {"hydrostatic_pressure": {"volume_change_%": [-1.5, 0.0, 1.5], "pressure_GPa": [1.31, 0.0, -1.22], "lowest_form": {"mean_distance_from_Ta_to_its_4_nearest_Si_Å": [2.49, 2.497, 2.505]}, "saddle": {"mean_distance_from_Ta_to_its_3_nearest_Si_Å": [2.51, 2.516, 2.523]}, "barrier_eV": [2.122, 2.007, 1.893]}, "biaxial_strain_on_(0 0 1)_unless_another_is_named": {"strain_%": [-2.0, -1.0, 0.0, 1.0, 2.0], "stress_GPa": [-3.53, -1.7, 0.0, 1.59, 3.07], "volume_change_per_unit_strain": 1.3, "lowest_form": {"mean_distance_from_Ta_to_its_4_nearest_Si_Å": [2.486, 2.491, 2.497, 2.504, 2.511]}, "saddle": {"plane": ["(0 0 1)", "(0 0 1)", null, "(1 0 0)", "(1 0 0)"], "mean_distance_from_Ta_to_its_3_nearest_Si_Å": [2.496, 2.503, 2.516, 2.517, 2.519]}, "barrier_eV": [2.144, 2.089, 2.007, 1.9, 1.785]}, "uniaxial_stress_along_[1 1 0]_unless_another_is_named": {"strain_%": [-1.0, 0.0, 1.0], "stress_GPa": [-1.63, 0.0, 1.55], "volume_change_per_unit_strain": 0.63, "lowest_form": {"direction": ["[1 1 0]", null, "[1 -1 0]"], "mean_distance_from_Ta_to_its_4_nearest_Si_Å": [2.495, 2.497, 2.501]}, "saddle": {"direction": ["[0 1 -1]", null, "[0 1 1]"], "mean_distance_from_Ta_to_its_3_nearest_Si_Å": [2.517, 2.516, 2.514]}, "barrier_eV": [2.025, 2.007, 1.916]}}, "run_times": ["r²SCAN relaxation and search for lower states of the perfect supercell, in the DFT code (256 atoms): 131 s on 32 vCPUs (AMD EPYC).", "r²SCAN relaxation and search for lower states, in the DFT code (257 atoms): 313 s on 32 vCPUs (AMD EPYC).", "r²SCAN relaxations and searches for lower states under strain of the perfect supercell, in the DFT code, 7 runs (256 atoms): 213 to 484 s each on 32 vCPUs (AMD EPYC).", "r²SCAN relaxations and searches for lower states under strain, in the DFT code (257 atoms): 3,282 s on 32 vCPUs (Intel Xeon).", "r²SCAN saddle search and search for lower states, in the DFT code (257 atoms): 2,602 s on 32 vCPUs (AMD EPYC).", "r²SCAN saddle searches and searches for lower states under strain, in the DFT code (257 atoms): 8,771 s on 32 vCPUs (Intel Xeon).", "HSE06 relaxation and search for lower states of the perfect supercell, in the DFT code (256 atoms): 55 s on one H200.", "HSE06 relaxation and search for lower states, in the DFT code (257 atoms): 2,697 s on 32 vCPUs (Intel Xeon).", "HSE06 saddle search and search for lower states, in the DFT code (257 atoms): 6,104 s on 32 vCPUs (AMD EPYC 9755).", "PBEsol relaxation and search for lower states of the perfect supercell, in the DFT code (256 atoms): 169 s on 16 vCPUs (AMD EPYC).", "PBEsol relaxation and search for lower states, in the DFT code (257 atoms): 1,045 s on 16 vCPUs (AMD EPYC 9755).", "PBEsol saddle search and search for lower states, in the DFT code (257 atoms): 628 s on 16 vCPUs (AMD EPYC)."]}